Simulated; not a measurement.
{"formula": "NaLiCeSe3", "space_group": "P2_1/m", "property": "band gap", "method": {"name": "HSE06, without phonons or spin–orbit coupling, but for the values that name the coupling", "program": "dft", "known_error": "In our three tests on gaps that end in an empty f level, HSE06 without spin–orbit coupling lay 0 to 1.1 eV above the measured optical gap."}, "notes": ["HSE06's band edges were sought on its k-mesh, at points where the ground state's bands lie at or near their edges, and where its own levels pointed to a narrower gap. So a place that symmetry doesn't fix is usually taken from those bands, and is only rough.", "The change that spin–orbit coupling makes to the gap is from HSE06 made self-consistent with it.", "Coordinates of k are in the reciprocal axes of the conventional cell.", "The remaining notes are on the crystal's structure and ground state.", "r²SCAN leaves the 4f electron of trivalent Ce at the Fermi level, which can make an insulator a metal. A partly filled 4f shell has several states in r²SCAN, and a calculation can end in one that is up to 0.1 eV per atom above the lowest."], "caution": "The crystal's structure or ground state is in some doubt; see the notes after the results.", "values": {"band_gap_eV": 1.68, "gap_type": "indirect", "valence_top_at": "near k = (0.27, 0.11, −0.37)", "conduction_bottom_at": "zone-boundary point k = (0, 0.5, 0.5)", "least_direct_gap_eV": 1.84, "least_direct_gap_at": "near k = (0.27, 0.11, −0.37)", "band_gap_with_spin_orbit_eV": 1.55, "valence_top_with_spin_orbit_at": "Γ", "least_direct_gap_with_spin_orbit_eV": 1.68}, "structure": {"cell": {"a": 7.125, "b": 4.2, "c": 9.754, "beta": 90.85}, "sites": [["Na", "2e", 0.084, 0.25, 0.1764], ["Li", "2e", 0.7826, 0.25, 0.4853], ["Ce", "2e", 0.4078, 0.25, 0.8108], ["Se", "2e", 0.0854, 0.25, 0.6583], ["Se", "2e", 0.4318, 0.25, 0.3394], ["Se", "2e", 0.7282, 0.25, 0.0067]], "relaxed_in": "r²SCAN+rVV10", "starting_structure": "a calculated one from the Alexandria database"}, "ground_state": {"method": "r²SCAN+rVV10", "program": "dft", "energy_above_hull_meV_per_atom": 47, "band_gap_eV": 0.94, "magnetic_order": "none"}, "notes_on_the_results": {"notes": ["The remaining notes are on the crystal's structure and ground state.", "The crystal's relaxation moved far from the starting structure.", "Its Ce comes out tetravalent, with no moment, which is doubtful in a compound without N, O, F or Cl: in our tests Ce was trivalent in all 30 such compounds that had a gap and a measured structure, though most of their formulas ask for that. So the real crystal, if it exists, may have moments on Ce, and then a narrower gap or none, whatever the method's usual error."]}, "run_times": {"this_property": ["HSE06 single point with band energies, 2 runs (12 atoms): 1.9 min (18 k-points, bands at 8 k-points) and 5.4 min (72 k-points, bands at 6 k-points) on 16 vCPUs (Intel Xeon).", "r²SCAN+SOC single point with band energies (12 atoms, 36 k-points, with a search for the band edges over many further k-points): 17 s on 16 vCPUs (Intel Xeon).", "HSE06+SOC single point with band energies (12 atoms, 18 k-points, bands at 2 k-points): 10 min on 16 vCPUs (Intel Xeon).", "r²SCAN single point, 2 runs (12 atoms): 12 s (36 k-points) and 33 s (144 k-points) on 4 vCPUs (Intel Xeon).", "r²SCAN single point with band energies, 3 runs (12 atoms, 96 k-points): from 6 s (bands at 50 k-points) to 28 s (bands at 139 k-points) on 16 vCPUs (Intel Xeon), summing to 44 s.", "Together these used 5.0 vCPU-hours."]}}